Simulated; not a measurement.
{"formula": "Ni7PtSi8", "space_group": "P-1", "property": "a calculation that gave no result", "of": {"calculation": "a search for hops in a learned potential", "settings": {"ion": "Si", "by": "vacancy"}}, "method": {"name": "a search for hops in a learned potential, for the crystal as relaxed in r²SCAN", "program": "UPET 0.3.1, and the DFT code"}, "structure": {"cell": {"a": 7.656, "b": 7.673, "c": 8.5, "alpha": 114.29, "beta": 114.22, "gamma": 95.03}, "sites": [["Ni", "2i", 0.0292, 0.3394, 0.3762], ["Ni", "2i", 0.1637, 0.9691, 0.6253], ["Ni", "2i", 0.2244, 0.914, 0.1265], ["Ni", "2i", 0.279, 0.5909, 0.8706], ["Ni", "2i", 0.3424, 0.53, 0.3794], ["Ni", "2i", 0.4132, 0.2199, 0.1277], ["Ni", "2i", 0.4682, 0.1573, 0.6195], ["Pt", "2i", 0.0911, 0.2807, 0.8744], ["Si", "2i", 0.066, 0.6376, 0.386], ["Si", "2i", 0.1123, 0.1903, 0.1305], ["Si", "2i", 0.1407, 0.067, 0.3815], ["Si", "2i", 0.2114, 0.6211, 0.1369], ["Si", "2i", 0.3071, 0.8889, 0.8759], ["Si", "2i", 0.3626, 0.4452, 0.6254], ["Si", "2i", 0.4018, 0.3054, 0.8744], ["Si", "2i", 0.4431, 0.8617, 0.6256]], "relaxed_in": "r²SCAN", "starting_structure": "an ordered model of a disordered alloy, made by putting other elements into a structure from the Materials Project or the Crystallography Open Database and relaxing it with the learned potential PET-OMat"}, "ground_state": {"method": "r²SCAN", "program": "dft", "energy_above_hull_meV_per_atom": 6, "magnetic_order": "none"}, "notes_on_the_results": {"notes": ["No barrier is given for Si by vacancies, since the lowest path that was found between Si's own sites needs a hop of 2.67 Å, while Ni's lie 2.24 Å from them, so that a cycle of jumps through those, which isn't tried, may be lower. So DFT had no sound path to calculate. The search ran in the learned potential PET-MAD, in a supercell of 64 atoms that repeats every 8.8 Å, with the crystal's lattice held. The vacancy and its saddles were then relaxed again in a cell of 256 atoms (15.3 Å), whose energies are given. The vacancy is lowest at Si4. It is as low at Si7, 0.10 eV higher at Si3, 0.10 eV higher at Si2 and 0.26 eV higher at Si6. Energies are counted from the vacancy's lowest form. The vacancy's lowest hops are one from Si7 to Si7, of 2.66 Å, with its saddle at 0.81 eV; one from Si2 to Si2, of 2.66 Å, at 0.89 eV; one from Si3 to Si2, of 2.61 Å, at 0.91 eV; one from Si7 to Si6, of 2.67 Å, at 1.04 eV; one from Si3 to Si6, of 2.63 Å, at 1.15 eV. Of 64 candidate hops, 41 were followed to a saddle. As the potential relaxes them, without DFT, the hops that it followed to a saddle cross the crystal along [112] at 1.15 eV, which fails a check and may be far off. That figure doesn't count as a value. Every barrier, place, length and energy here, but the perfect crystal's, comes from structures that the learned potential relaxed and DFT didn't. Within one search, any second potential only recalculates the energies, with no atom moved, and its figures aren't given here."]}, "run_times": {"this_calculation": ["The learned potential PET-MAD, relaxations and nudged elastic bands for a vacancy's hops, then single points of the smaller cell in PET-OMat (63 atoms, at least 41 paths, minima and saddles relaxed again with 255 atoms): 41 min on 16 vCPUs (AMD EPYC)."]}}